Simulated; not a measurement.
{"formula": "TlTaOBr2Cl2", "space_group": "C2", "property": "spin–orbit splittings at the band edges", "method": {"name": "r²SCAN with spin–orbit coupling", "program": "dft", "known_error": "In our tests on 11 semiconductors with no atom heavier than tellurium, r²SCAN's split-off energies were typically 5% under the measured ones (in Carrier and Wei, arXiv:cond-mat/0403409), while its gaps are usually too narrow, and its spin splittings have had only one test against measurement (Sakano et al., arXiv:1205.3005)."}, "notes": ["The bands, and so the gap, were made self-consistent with spin–orbit coupling, with no atom moved.", "Coordinates of k are in the reciprocal axes of the conventional cell.", "The remaining notes are on the crystal's structure and ground state.", "The gap of a halide in r²SCAN+rVV10 is typically 25 to 35% too narrow, by our tests."], "structure": {"cell": {"a": 12.579, "b": 3.881, "c": 7.606, "beta": 107.85}, "sites": [["Tl", "2a", 0, 0, 0], ["Ta", "2b", 0, 0.4719, 0.5], ["O", "2b", 0, 0.9982, 0.5], ["Br", "4c", 0.1542, 0.5055, 0.8091], ["Cl", "4c", 0.136, 0.5064, 0.3412]], "relaxed_in": "r²SCAN+rVV10", "starting_structure": "a calculated one from the Open Quantum Materials Database"}, "values": {"r²SCAN_gap_without_the_coupling_eV": 2.16, "r²SCAN_gap_with_the_coupling_eV": 2.09, "valence_top_at": "zone-boundary point k = (0, 0, 0.5)", "conduction_bottom_at": "near k = (0.01, 0.51, 0)", "valence_spin_splitting_meV": 0, "valence_spin_splitting_coefficient_α_eV_Å": "under 0.05", "conduction_spin_splitting_meV": 0}, "ground_state": {"method": "r²SCAN+rVV10", "program": "dft", "energy_above_hull_meV_per_atom": 0, "magnetic_order": "none"}, "notes_on_the_results": {"notes": ["Without the coupling, neither edge is a threefold level that lies clear of the other bands, so no split-off energy is given.", "Spins at the valence edge: the band's two branches lie within 1 meV of each other. Near the zone-boundary point k = (0, 0, 0.5) they have no splitting that is linear in k, or one with a coefficient under 0.05 eV Å. The fit gives about 0.034, which is too small to be resolved here.", "Spins at the conduction edge: the band's two branches lie within 1 meV of each other. The edge is a valley away from the k-points at which time reversal makes them meet, so it has no linear coefficient. Of such points the band comes nearest to the edge at the zone-boundary point k = (0.5, 0.5, 0), 0.0 meV higher, near which its branches part by 2αk, with α of 0.06 eV Å roughly along [0 0 1] and next to nothing across it."]}, "run_times": {"this_property": ["r²SCAN single point, 2 runs (7 atoms): 6 s (60 k-points) and 11 s (225 k-points) on 4 vCPUs (AMD EPYC).", "r²SCAN single point with band energies, 2 runs (7 atoms, 60 k-points): 14 s (bands at 12 k-points) and 15 s (bands at 88 k-points) on 4 vCPUs.", "r²SCAN+SOC single point with band energies (7 atoms, 60 k-points, with a search for the band edges over many further k-points): 26 s on 16 vCPUs (Intel Xeon).", "Together these used 10 vCPU-minutes."]}}